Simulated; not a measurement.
{"material": "amorphous La₀.₆Zr₀.₄O₁.₇ on GaN", "family": "amorphous insulators on GaN and silicon carbide", "design": {"channel": "GaN", "host": "La", "guest": "Zr", "share": 0.4, "nitrogen": 0}, "what": "one periodic stack of amorphous La₀.₆Zr₀.₄O₁.₇ and GaN(0001), with two interfaces", "formula": "Ga120La22Zr15H18N120O72", "method": "Quenched from the melt with the learned potential PET-MAD, and partly relaxed in r²SCAN with the channel's inner planes held. The barriers use this stack's line-up, HSE06 edges for the channel, and dielectric-dependent PBE0 edges for the vibrating glass. The channel is two mirrored halves, whose backs are capped with hydrogen and face each other across a gap.", "check_against_measurements": {"summary": "Barriers for holes were compared with 18 photoemission values from three groups, mostly of simple oxides on GaN. A change of insulator within one group's values was 0.63 eV off, against 1.03 eV for predicting no change, but among the metal oxides alone it was hardly better than predicting no change. Barriers for electrons failed the same check (1.6 eV off, no better than no change), and oxynitrides, the interface's own dipole and the other properties are unchecked.", "properties": {"barrier for holes": {"bar": "missed, with an error in a change of 0.63 eV, where 0.5 was allowed and predicting no change gives 1.03", "least_change_taken_as_resolved": "0.65 eV"}}, "failed": {"barrier for electrons": "an error in a change of 1.63 eV, against a bar of 0.50 and 1.60 for predicting no change"}}, "known_limit": "Against 12 measured cases on GaN and SiC, ten of this method's conduction edges were within about 0.8 eV, as often high as low. MgO's was about 3 eV too low, and that of an oxide of Al and Ti 1.5 eV too high. So a change in the barrier for electrons between insulators was no better than predicting none.", "caveats": ["By our own rule, a cell is partly crystallised if its cations' strongest Bragg peak is over half a perfect crystal's. Glassy ones have 0.15 to 0.4 of it, and some lie between.", "The hybrid's gaps of these glasses can miss those of real films by about 2 eV either way. Silica's is 9.9 eV against a measured 8.9 (Afanas'ev and Stesmans, 2000), and MgO's barriers on GaN are 2.3 eV for holes and 0.1 for electrons, against a measured 1.2 and 2.8 (Supardan and colleagues, 2019)."], "against_photoemission": "This very pair wasn't compared. In the check's La₂O₃ on GaN, the barrier for holes is 0.97 eV below one group's measured value. This design may miss by another amount.", "quench_ps": 13.8, "partly_crystallised": false, "strongest_bragg_peak_of_the_cations": 0.285, "barriers_ev": {"electrons": 1.605, "holes": 0.792}, "r2scan_gap_at_one_k_point_ev": 2.308, "largest_force_left_ev_angstrom": 0.219, "structure_from_learned_potential": {"lattice_angstrom": [[9.567, 5.524, 0.0], [-9.567, 5.524, 0.0], [0.0, 0.0, 46.195]], "sites_fractional": [["Ga", 0.0023, 0.5075, 0.6082], ["Ga", 0.1671, 0.8326, 0.6077], ["Ga", 0.9981, 0.9965, 0.5981], ["Ga", 0.1572, 0.3273, 0.6087], ["Ga", 0.3353, 0.6706, 0.606], ["Ga", 0.3332, 0.1642, 0.6049], ["Ga", 0.4973, 0.4953, 0.6083], ["Ga", 0.6637, 0.8247, 0.6081], ["Ga", 0.5033, 0.001, 0.6063], ["Ga", 0.6739, 0.3345, 0.6072], ["Ga", 0.8282, 0.6605, 0.6097], ["Ga", 0.8283, 0.1611, 0.6056], ["N", 0.1679, 0.6687, 0.5927], ["N", 0.3339, 0.9967, 0.5929], ["N", 0.1642, 0.1665, 0.5924], ["N", 0.3279, 0.4951, 0.595], ["N", 0.5052, 0.8349, 0.5929], ["N", 0.5027, 0.3325, 0.5938], ["N", 0.6643, 0.6619, 0.5939], ["N", 0.8292, 0.9933, 0.5928], ["N", 0.6661, 0.1653, 0.5921], ["N", 0.8356, 0.5032, 0.5932], ["N", 0.9972, 0.8282, 0.594], ["N", 0.9951, 0.3331, 0.5943], ["Ga", 0.1665, 0.6664, 0.5509], ["Ga", 0.3336, 0.9989, 0.5509], ["Ga", 0.1683, 0.1691, 0.5497], ["Ga", 0.333, 0.4993, 0.5519], ["Ga", 0.5009, 0.8337, 0.5509], ["Ga", 0.5016, 0.3343, 0.5514], ["Ga", 0.6666, 0.6659, 0.5516], ["Ga", 0.8303, 0.9989, 0.5499], ["Ga", 0.666, 0.1668, 0.5505], ["Ga", 0.8337, 0.5004, 0.5513], ["Ga", 0.9995, 0.8295, 0.5505], ["Ga", 0.9997, 0.3342, 0.5516], ["N", 0.0, 0.5, 0.5373], ["N", 0.1667, 0.8333, 0.5373], ["N", 0.0, 0.0, 0.5373], ["N", 0.1667, 0.3333, 0.5373], ["N", 0.3333, 0.6667, 0.5373], ["N", 0.3333, 0.1667, 0.5373], ["N", 0.5, 0.5, 0.5373], ["N", 0.6667, 0.8333, 0.5373], ["N", 0.5, 0.0, 0.5373], ["N", 0.6667, 0.3333, 0.5373], ["N", 0.8333, 0.6667, 0.5373], ["N", 0.8333, 0.1667, 0.5373], ["Ga", 0.0, 0.5, 0.4949], ["Ga", 0.1667, 0.8333, 0.4949], ["Ga", 0.0, 0.0, 0.4949], ["Ga", 0.1667, 0.3333, 0.4949], ["Ga", 0.3333, 0.6667, 0.4949], ["Ga", 0.3333, 0.1667, 0.4949], ["Ga", 0.5, 0.5, 0.4949], ["Ga", 0.6667, 0.8333, 0.4949], ["Ga", 0.5, 0.0, 0.4949], ["Ga", 0.6667, 0.3333, 0.4949], ["Ga", 0.8333, 0.6667, 0.4949], ["Ga", 0.8333, 0.1667, 0.4949], ["N", 0.1667, 0.6667, 0.4811], ["N", 0.3333, 1.0, 0.4811], ["N", 0.1667, 0.1667, 0.4811], ["N", 0.3333, 0.5, 0.4811], ["N", 0.5, 0.8333, 0.4811], ["N", 0.5, 0.3333, 0.4811], ["N", 0.6667, 0.6667, 0.4811], ["N", 0.8333, 1.0, 0.4811], ["N", 0.6667, 0.1667, 0.4811], ["N", 0.8333, 0.5, 0.4811], ["N", 0.0, 0.8333, 0.4811], ["N", 1.0, 0.3333, 0.4811], ["Ga", 0.1667, 0.6667, 0.4387], ["Ga", 0.3333, 1.0, 0.4387], ["Ga", 0.1667, 0.1667, 0.4387], ["Ga", 0.3333, 0.5, 0.4387], ["Ga", 0.5, 0.8333, 0.4387], ["Ga", 0.5, 0.3333, 0.4387], ["Ga", 0.6667, 0.6667, 0.4387], ["Ga", 0.8333, 1.0, 0.4387], ["Ga", 0.6667, 0.1667, 0.4387], ["Ga", 0.8333, 0.5, 0.4387], ["Ga", 0.0, 0.8333, 0.4387], ["Ga", 1.0, 0.3333, 0.4387], ["N", 0.0, 0.5, 0.4248], ["N", 0.1667, 0.8333, 0.4248], ["N", 0.0, 0.0, 0.4248], ["N", 0.1667, 0.3333, 0.4248], ["N", 0.3333, 0.6667, 0.4248], ["N", 0.3333, 0.1667, 0.4248], ["N", 0.5, 0.5, 0.4248], ["N", 0.6667, 0.8333, 0.4248], ["N", 0.5, 0.0, 0.4248], ["N", 0.6667, 0.3333, 0.4248], ["N", 0.8333, 0.6667, 0.4248], ["N", 0.8333, 0.1667, 0.4248], ["Ga", 0.0, 0.5, 0.3825], ["Ga", 0.1667, 0.8333, 0.3825], ["Ga", 0.0, 0.0, 0.3825], ["Ga", 0.1667, 0.3333, 0.3825], ["Ga", 0.3333, 0.6667, 0.3825], ["Ga", 0.3333, 0.1667, 0.3825], ["Ga", 0.5, 0.5, 0.3825], ["Ga", 0.6667, 0.8333, 0.3825], ["Ga", 0.5, 0.0, 0.3825], ["Ga", 0.6667, 0.3333, 0.3825], ["Ga", 0.8333, 0.6667, 0.3825], ["Ga", 0.8333, 0.1667, 0.3825], ["N", 0.1667, 0.6667, 0.3686], ["N", 0.3333, 1.0, 0.3686], ["N", 0.1667, 0.1667, 0.3686], ["N", 0.3333, 0.5, 0.3686], ["N", 0.5, 0.8333, 0.3686], ["N", 0.5, 0.3333, 0.3686], ["N", 0.6667, 0.6667, 0.3686], ["N", 0.8333, 1.0, 0.3686], ["N", 0.6667, 0.1667, 0.3686], ["N", 0.8333, 0.5, 0.3686], ["N", 0.0, 0.8333, 0.3686], ["N", 1.0, 0.3333, 0.3686], ["H", 0.3333, 1.0, 0.3465], ["H", 0.1667, 0.1667, 0.3465], ["H", 0.3333, 0.5, 0.3465], ["H", 0.5, 0.8333, 0.3465], ["H", 0.6667, 0.6667, 0.3465], ["H", 0.6667, 0.1667, 0.3465], ["H", 0.8333, 0.5, 0.3465], ["H", 0.0, 0.8333, 0.3465], ["H", 1.0, 0.3333, 0.3465], ["Ga", 0.0046, 0.4982, 0.9968], ["Ga", 0.1682, 0.8289, 0.9981], ["Ga", 0.0012, 0.0005, 0.9982], ["Ga", 0.1699, 0.333, 0.0089], ["Ga", 0.3372, 0.6682, 0.0005], ["Ga", 0.3348, 0.1842, 0.004], ["Ga", 0.4829, 0.4745, 0.0029], ["Ga", 0.6631, 0.8244, 0.9961], ["Ga", 0.4984, 0.0002, 0.9996], ["Ga", 0.6674, 0.3317, 0.9992], ["Ga", 0.8279, 0.6579, 0.9995], ["Ga", 0.8268, 0.1574, 0.9998], ["N", 0.1669, 0.6633, 0.0135], ["N", 0.3292, 0.0051, 0.012], ["N", 0.1614, 0.1629, 0.0165], ["N", 0.3332, 0.5012, 0.0162], ["N", 0.5029, 0.8349, 0.0132], ["N", 0.5089, 0.3296, 0.0181], ["N", 0.6552, 0.6534, 0.012], ["N", 0.8303, 0.9911, 0.0126], ["N", 0.6663, 0.1657, 0.0138], ["N", 0.8382, 0.4957, 0.0126], ["N", 0.9984, 0.8299, 0.0119], ["N", 0.9985, 0.3293, 0.0128], ["Ga", 0.1661, 0.666, 0.0557], ["Ga", 0.3328, 0.9998, 0.0556], ["Ga", 0.1652, 0.1639, 0.0584], ["Ga", 0.3351, 0.5024, 0.0582], ["Ga", 0.5017, 0.8342, 0.0556], ["Ga", 0.5022, 0.3333, 0.0587], ["Ga", 0.6658, 0.6661, 0.0553], ["Ga", 0.8326, 0.9981, 0.0552], ["Ga", 0.6662, 0.1669, 0.0559], ["Ga", 0.834, 0.4993, 0.0554], ["Ga", 0.0002, 0.833, 0.0551], ["Ga", 0.9973, 0.3332, 0.0566], ["N", 0.0, 0.5, 0.0701], ["N", 0.1667, 0.8333, 0.0701], ["N", 0.0, 0.0, 0.0701], ["N", 0.1667, 0.3333, 0.0701], ["N", 0.3333, 0.6667, 0.0701], ["N", 0.3333, 0.1667, 0.0701], ["N", 0.5, 0.5, 0.0701], ["N", 0.6667, 0.8333, 0.0701], ["N", 0.5, 0.0, 0.0701], ["N", 0.6667, 0.3333, 0.0701], ["N", 0.8333, 0.6667, 0.0701], ["N", 0.8333, 0.1667, 0.0701], ["Ga", 0.0, 0.5, 0.1124], ["Ga", 0.1667, 0.8333, 0.1124], ["Ga", 0.0, 0.0, 0.1124], ["Ga", 0.1667, 0.3333, 0.1124], ["Ga", 0.3333, 0.6667, 0.1124], ["Ga", 0.3333, 0.1667, 0.1124], ["Ga", 0.5, 0.5, 0.1124], ["Ga", 0.6667, 0.8333, 0.1124], ["Ga", 0.5, 0.0, 0.1124], ["Ga", 0.6667, 0.3333, 0.1124], ["Ga", 0.8333, 0.6667, 0.1124], ["Ga", 0.8333, 0.1667, 0.1124], ["N", 0.1667, 0.6667, 0.1263], ["N", 0.3333, 1.0, 0.1263], ["N", 0.1667, 0.1667, 0.1263], ["N", 0.3333, 0.5, 0.1263], ["N", 0.5, 0.8333, 0.1263], ["N", 0.5, 0.3333, 0.1263], ["N", 0.6667, 0.6667, 0.1263], ["N", 0.8333, 1.0, 0.1263], ["N", 0.6667, 0.1667, 0.1263], ["N", 0.8333, 0.5, 0.1263], ["N", 0.0, 0.8333, 0.1263], ["N", 1.0, 0.3333, 0.1263], ["Ga", 0.1667, 0.6667, 0.1687], ["Ga", 0.3333, 1.0, 0.1687], ["Ga", 0.1667, 0.1667, 0.1687], ["Ga", 0.3333, 0.5, 0.1687], ["Ga", 0.5, 0.8333, 0.1687], ["Ga", 0.5, 0.3333, 0.1687], ["Ga", 0.6667, 0.6667, 0.1687], ["Ga", 0.8333, 1.0, 0.1687], ["Ga", 0.6667, 0.1667, 0.1687], ["Ga", 0.8333, 0.5, 0.1687], ["Ga", 0.0, 0.8333, 0.1687], ["Ga", 1.0, 0.3333, 0.1687], ["N", 0.0, 0.5, 0.1825], ["N", 0.1667, 0.8333, 0.1825], ["N", 0.0, 0.0, 0.1825], ["N", 0.1667, 0.3333, 0.1825], ["N", 0.3333, 0.6667, 0.1825], ["N", 0.3333, 0.1667, 0.1825], ["N", 0.5, 0.5, 0.1825], ["N", 0.6667, 0.8333, 0.1825], ["N", 0.5, 0.0, 0.1825], ["N", 0.6667, 0.3333, 0.1825], ["N", 0.8333, 0.6667, 0.1825], ["N", 0.8333, 0.1667, 0.1825], ["Ga", 0.0, 0.5, 0.2249], ["Ga", 0.1667, 0.8333, 0.2249], ["Ga", 0.0, 0.0, 0.2249], ["Ga", 0.1667, 0.3333, 0.2249], ["Ga", 0.3333, 0.6667, 0.2249], ["Ga", 0.3333, 0.1667, 0.2249], ["Ga", 0.5, 0.5, 0.2249], ["Ga", 0.6667, 0.8333, 0.2249], ["Ga", 0.5, 0.0, 0.2249], ["Ga", 0.6667, 0.3333, 0.2249], ["Ga", 0.8333, 0.6667, 0.2249], ["Ga", 0.8333, 0.1667, 0.2249], ["N", 0.1667, 0.6667, 0.2387], ["N", 0.3333, 1.0, 0.2387], ["N", 0.1667, 0.1667, 0.2387], ["N", 0.3333, 0.5, 0.2387], ["N", 0.5, 0.8333, 0.2387], ["N", 0.5, 0.3333, 0.2387], ["N", 0.6667, 0.6667, 0.2387], ["N", 0.8333, 1.0, 0.2387], ["N", 0.6667, 0.1667, 0.2387], ["N", 0.8333, 0.5, 0.2387], ["N", 0.0, 0.8333, 0.2387], ["N", 1.0, 0.3333, 0.2387], ["H", 0.3333, 1.0, 0.2608], ["H", 0.1667, 0.1667, 0.2608], ["H", 0.3333, 0.5, 0.2608], ["H", 0.5, 0.8333, 0.2608], ["H", 0.6667, 0.6667, 0.2608], ["H", 0.6667, 0.1667, 0.2608], ["H", 0.8333, 0.5, 0.2608], ["H", 0.0, 0.8333, 0.2608], ["H", 1.0, 0.3333, 0.2608], ["O", 0.3667, 0.3295, 0.9729], ["Zr", 0.6522, 0.6275, 0.6776], ["O", 0.4931, 0.0114, 0.9603], ["O", 0.8829, 0.241, 0.9062], ["O", 0.7195, 0.2499, 0.8526], ["O", 0.337, 0.7906, 0.9022], ["O", 0.2299, 0.4849, 0.9111], ["Zr", 0.874, 0.9168, 0.7327], ["La", 0.4864, 0.1674, 0.867], ["O", 0.5143, 0.0024, 0.6471], ["Zr", 0.4131, 0.9665, 0.8045], ["Zr", 0.1919, 0.5236, 0.8162], ["La", 0.8508, 0.1462, 0.8618], ["O", 0.6607, 0.8085, 0.9561], ["O", 0.135, 0.7959, 0.7351], ["O", 0.9262, 0.9194, 0.8946], ["O", 0.744, 0.7928, 0.8165], ["O", 0.3509, 0.7031, 0.6449], ["O", 0.6945, 0.2115, 0.701], ["O", 0.8178, 0.659, 0.6494], ["O", 0.1327, 0.2173, 0.8956], ["La", 0.5017, 0.2316, 0.6747], ["O", 0.0786, 0.0054, 0.7213], ["Zr", 0.7157, 0.374, 0.73], ["O", 0.6364, 0.3419, 0.96], ["O", 0.3767, 0.933, 0.8481], ["O", 0.1959, 0.9002, 0.7944], ["Zr", 0.2086, 0.6499, 0.933], ["La", 0.9978, 0.6944, 0.6861], ["O", 0.6609, 0.8532, 0.7518], ["La", 0.8933, 0.3299, 0.6715], ["O", 0.022, 0.4813, 0.9561], ["Zr", 0.6693, 0.9699, 0.6711], ["O", 0.6622, 0.9363, 0.8769], ["O", 0.5258, 0.6092, 0.8886], ["O", 0.7915, 0.2833, 0.759], ["O", 0.76, 0.5803, 0.9042], ["La", 0.051, 0.2614, 0.9383], ["Zr", 0.1788, 0.7972, 0.8728], ["La", 0.7746, 0.7149, 0.8666], ["La", 0.9891, 0.8227, 0.935], ["O", 0.5032, 0.8947, 0.6998], ["O", 0.7016, 0.3255, 0.6458], ["O", 0.4392, 0.3414, 0.9084], ["O", 0.8126, 0.0241, 0.7036], ["O", 0.047, 0.0387, 0.9595], ["O", 0.5381, 0.6028, 0.7806], ["O", 0.2688, 0.1676, 0.7664], ["Zr", 0.7327, 0.6218, 0.79], ["O", 0.2189, 0.4528, 0.7262], ["O", 0.618, 0.0091, 0.7962], ["La", 0.0557, 0.0208, 0.7961], ["O", 0.0479, 0.8485, 0.8519], ["O", 0.6549, 0.501, 0.8258], ["O", 0.6455, 0.4463, 0.7635], ["La", 0.5881, 0.5664, 0.936], ["O", 0.2245, 0.6807, 0.6945], ["La", 0.3355, 0.6979, 0.7362], ["Zr", 0.0679, 0.724, 0.7739], ["O", 0.4932, 0.6128, 0.7039], ["O", 0.3142, 0.2874, 0.6953], ["O", 0.9048, 0.4872, 0.7116], ["O", 0.3409, 0.6497, 0.9616], ["Zr", 0.2875, 0.0306, 0.7378], ["O", 0.9365, 0.0825, 0.7633], ["O", 0.1829, 0.6489, 0.8474], ["Zr", 0.1057, 0.047, 0.8727], ["O", 0.8135, 0.6441, 0.96], ["O", 0.4973, 0.5007, 0.6482], ["O", 0.1255, 0.2991, 0.6486], ["O", 0.9085, 0.8012, 0.7683], ["O", 0.4071, 0.7496, 0.8079], ["La", 0.8065, 0.4006, 0.9241], ["O", 0.1652, 0.8383, 0.6477], ["O", 0.6656, 0.8131, 0.6494], ["O", 0.3048, 0.0022, 0.6939], ["La", 0.2935, 0.5028, 0.6737], ["O", 0.0569, 0.6721, 0.9053], ["Zr", 0.3214, 0.3975, 0.885], ["O", 0.9941, 0.3671, 0.8129], ["La", 0.753, 0.3369, 0.8079], ["O", 0.8094, 0.1212, 0.6448], ["O", 0.2416, 0.9985, 0.8949], ["O", 0.0138, 0.0894, 0.8386], ["La", 0.4022, 0.3581, 0.8108], ["O", 0.3122, 0.153, 0.6435], ["La", 0.4466, 0.7469, 0.865], ["Zr", 0.3353, 0.853, 0.67], ["O", 0.8275, 0.1596, 0.9604], ["O", 0.2394, 0.3989, 0.7881], ["La", 0.0391, 0.3293, 0.7596], ["O", 0.3223, 0.4884, 0.8444], ["O", 0.0128, 0.5298, 0.6476], ["O", 0.3121, 0.2336, 0.8539], ["O", 0.1583, 0.6014, 0.7752], ["La", 0.419, 0.4033, 0.7369], ["La", 0.4127, 0.1537, 0.94], ["La", 0.1385, 0.108, 0.6746], ["O", 0.4862, 0.1708, 0.8118], ["La", 0.6418, 0.0531, 0.7414], ["O", 0.8216, 0.7583, 0.7039], ["La", 0.6491, 0.9943, 0.9299], ["Zr", 0.602, 0.8119, 0.7932], ["O", 0.4011, 0.9425, 0.7575], ["O", 0.1709, 0.8006, 0.9585], ["O", 0.5883, 0.175, 0.911], ["O", 0.6301, 0.4579, 0.7005], ["O", 0.4876, 0.2072, 0.7306], ["O", 0.8932, 0.5753, 0.7935]]}, "structure_after_r2scan": {"lattice_angstrom": [[9.567, 5.524, 0.0], [-9.567, 5.524, 0.0], [0.0, 0.0, 46.195]], "sites_fractional": [["Ga", 0.0022, 0.5091, 0.6085], ["Ga", 0.1658, 0.8343, 0.608], ["Ga", 0.9984, 0.9987, 0.5984], ["Ga", 0.1574, 0.3307, 0.6094], ["Ga", 0.3354, 0.6746, 0.6067], ["Ga", 0.3328, 0.1663, 0.6054], ["Ga", 0.4974, 0.498, 0.6086], ["Ga", 0.6639, 0.8276, 0.6081], ["Ga", 0.5031, 0.0038, 0.6063], ["Ga", 0.6739, 0.3364, 0.6073], ["Ga", 0.829, 0.6634, 0.6096], ["Ga", 0.8285, 0.1636, 0.6059], ["N", 0.1677, 0.6709, 0.5929], ["N", 0.333, 0.9987, 0.593], ["N", 0.1642, 0.1692, 0.5926], ["N", 0.3282, 0.4988, 0.5952], ["N", 0.5054, 0.8375, 0.5929], ["N", 0.5024, 0.3346, 0.5938], ["N", 0.6644, 0.6645, 0.5938], ["N", 0.8295, 0.9958, 0.5929], ["N", 0.6664, 0.1675, 0.592], ["N", 0.8359, 0.5053, 0.5931], ["N", 0.9974, 0.8306, 0.5936], ["N", 0.9952, 0.3349, 0.5942], ["Ga", 0.1665, 0.6667, 0.5513], ["Ga", 0.3335, 0.9991, 0.5511], ["Ga", 0.1684, 0.1696, 0.5501], ["Ga", 0.3328, 0.4999, 0.5522], ["Ga", 0.5008, 0.834, 0.5511], ["Ga", 0.5017, 0.3346, 0.5516], ["Ga", 0.6665, 0.6661, 0.5518], ["Ga", 0.8302, 0.9991, 0.5502], ["Ga", 0.6661, 0.1671, 0.5507], ["Ga", 0.8339, 0.5007, 0.5515], ["Ga", 0.9994, 0.8298, 0.5507], ["Ga", 0.9998, 0.3346, 0.5519], ["N", 0.0, 0.5, 0.5373], ["N", 0.1667, 0.8333, 0.5373], ["N", 0.0, 0.0, 0.5373], ["N", 0.1667, 0.3333, 0.5373], ["N", 0.3333, 0.6667, 0.5373], ["N", 0.3333, 0.1667, 0.5373], ["N", 0.5, 0.5, 0.5373], ["N", 0.6667, 0.8333, 0.5373], ["N", 0.5, 0.0, 0.5373], ["N", 0.6667, 0.3333, 0.5373], ["N", 0.8333, 0.6667, 0.5373], ["N", 0.8333, 0.1667, 0.5373], ["Ga", 0.0, 0.5, 0.4949], ["Ga", 0.1667, 0.8333, 0.4949], ["Ga", 0.0, 0.0, 0.4949], ["Ga", 0.1667, 0.3333, 0.4949], ["Ga", 0.3333, 0.6667, 0.4949], ["Ga", 0.3333, 0.1667, 0.4949], ["Ga", 0.5, 0.5, 0.4949], ["Ga", 0.6667, 0.8333, 0.4949], ["Ga", 0.5, 0.0, 0.4949], ["Ga", 0.6667, 0.3333, 0.4949], ["Ga", 0.8333, 0.6667, 0.4949], ["Ga", 0.8333, 0.1667, 0.4949], ["N", 0.1667, 0.6667, 0.4811], ["N", 0.3333, 1.0, 0.4811], ["N", 0.1667, 0.1667, 0.4811], ["N", 0.3333, 0.5, 0.4811], ["N", 0.5, 0.8333, 0.4811], ["N", 0.5, 0.3333, 0.4811], ["N", 0.6667, 0.6667, 0.4811], ["N", 0.8333, 1.0, 0.4811], ["N", 0.6667, 0.1667, 0.4811], ["N", 0.8333, 0.5, 0.4811], ["N", 0.0, 0.8333, 0.4811], ["N", 1.0, 0.3333, 0.4811], ["Ga", 0.1667, 0.6667, 0.4387], ["Ga", 0.3333, 1.0, 0.4387], ["Ga", 0.1667, 0.1667, 0.4387], ["Ga", 0.3333, 0.5, 0.4387], ["Ga", 0.5, 0.8333, 0.4387], ["Ga", 0.5, 0.3333, 0.4387], ["Ga", 0.6667, 0.6667, 0.4387], ["Ga", 0.8333, 1.0, 0.4387], ["Ga", 0.6667, 0.1667, 0.4387], ["Ga", 0.8333, 0.5, 0.4387], ["Ga", 0.0, 0.8333, 0.4387], ["Ga", 1.0, 0.3333, 0.4387], ["N", 0.0, 0.5, 0.4248], ["N", 0.1667, 0.8333, 0.4248], ["N", 0.0, 0.0, 0.4248], ["N", 0.1667, 0.3333, 0.4248], ["N", 0.3333, 0.6667, 0.4248], ["N", 0.3333, 0.1667, 0.4248], ["N", 0.5, 0.5, 0.4248], ["N", 0.6667, 0.8333, 0.4248], ["N", 0.5, 0.0, 0.4248], ["N", 0.6667, 0.3333, 0.4248], ["N", 0.8333, 0.6667, 0.4248], ["N", 0.8333, 0.1667, 0.4248], ["Ga", 0.0, 0.5, 0.3825], ["Ga", 0.1667, 0.8333, 0.3825], ["Ga", 0.0, 0.0, 0.3825], ["Ga", 0.1667, 0.3333, 0.3825], ["Ga", 0.3333, 0.6667, 0.3825], ["Ga", 0.3333, 0.1667, 0.3825], ["Ga", 0.5, 0.5, 0.3825], ["Ga", 0.6667, 0.8333, 0.3825], ["Ga", 0.5, 0.0, 0.3825], ["Ga", 0.6667, 0.3333, 0.3825], ["Ga", 0.8333, 0.6667, 0.3825], ["Ga", 0.8333, 0.1667, 0.3825], ["N", 0.1667, 0.6667, 0.3686], ["N", 0.3333, 1.0, 0.3686], ["N", 0.1667, 0.1667, 0.3686], ["N", 0.3333, 0.5, 0.3686], ["N", 0.5, 0.8333, 0.3686], ["N", 0.5, 0.3333, 0.3686], ["N", 0.6667, 0.6667, 0.3686], ["N", 0.8333, 1.0, 0.3686], ["N", 0.6667, 0.1667, 0.3686], ["N", 0.8333, 0.5, 0.3686], ["N", 0.0, 0.8333, 0.3686], ["N", 1.0, 0.3333, 0.3686], ["H", 0.3333, 1.0, 0.3465], ["H", 0.1667, 0.1667, 0.3465], ["H", 0.3333, 0.5, 0.3465], ["H", 0.5, 0.8333, 0.3465], ["H", 0.6667, 0.6667, 0.3465], ["H", 0.6667, 0.1667, 0.3465], ["H", 0.8333, 0.5, 0.3465], ["H", 0.0, 0.8333, 0.3465], ["H", 1.0, 0.3333, 0.3465], ["Ga", 0.0068, 0.4996, 0.997], ["Ga", 0.1675, 0.8315, 0.9983], ["Ga", 0.0029, 0.0044, 0.9991], ["Ga", 0.1871, 0.3353, 0.0035], ["Ga", 0.3379, 0.6723, 0.0009], ["Ga", 0.33, 0.1795, 0.0061], ["Ga", 0.4839, 0.4815, 0.0039], ["Ga", 0.665, 0.8315, 0.9962], ["Ga", 0.5007, 0.0047, 0.9994], ["Ga", 0.6676, 0.3353, 0.999], ["Ga", 0.8303, 0.6601, 0.9991], ["Ga", 0.8325, 0.1625, 0.9999], ["N", 0.1671, 0.6666, 0.0137], ["N", 0.3304, 0.0053, 0.0128], ["N", 0.1599, 0.1625, 0.0179], ["N", 0.3357, 0.5084, 0.0169], ["N", 0.5044, 0.8398, 0.0134], ["N", 0.5064, 0.3314, 0.0174], ["N", 0.6582, 0.6582, 0.0117], ["N", 0.8314, 0.9943, 0.0131], ["N", 0.6697, 0.1704, 0.0137], ["N", 0.8391, 0.4973, 0.0128], ["N", 0.9986, 0.8321, 0.0123], ["N", 0.0094, 0.3324, 0.0115], ["Ga", 0.166, 0.6661, 0.0556], ["Ga", 0.3328, 0.9994, 0.0558], ["Ga", 0.1644, 0.1654, 0.0586], ["Ga", 0.3335, 0.5018, 0.058], ["Ga", 0.5016, 0.8346, 0.0555], ["Ga", 0.5023, 0.3337, 0.0583], ["Ga", 0.666, 0.6668, 0.0551], ["Ga", 0.8328, 0.9986, 0.0553], ["Ga", 0.6668, 0.1675, 0.0556], ["Ga", 0.8345, 0.4996, 0.0552], ["Ga", 0.0002, 0.8335, 0.055], ["Ga", 0.0009, 0.3337, 0.0551], ["N", 0.0, 0.5, 0.0701], ["N", 0.1667, 0.8333, 0.0701], ["N", 0.0, 0.0, 0.0701], ["N", 0.1667, 0.3333, 0.0701], ["N", 0.3333, 0.6667, 0.0701], ["N", 0.3333, 0.1667, 0.0701], ["N", 0.5, 0.5, 0.0701], ["N", 0.6667, 0.8333, 0.0701], ["N", 0.5, 0.0, 0.0701], ["N", 0.6667, 0.3333, 0.0701], ["N", 0.8333, 0.6667, 0.0701], ["N", 0.8333, 0.1667, 0.0701], ["Ga", 0.0, 0.5, 0.1124], ["Ga", 0.1667, 0.8333, 0.1124], ["Ga", 0.0, 0.0, 0.1124], ["Ga", 0.1667, 0.3333, 0.1124], ["Ga", 0.3333, 0.6667, 0.1124], ["Ga", 0.3333, 0.1667, 0.1124], ["Ga", 0.5, 0.5, 0.1124], ["Ga", 0.6667, 0.8333, 0.1124], ["Ga", 0.5, 0.0, 0.1124], ["Ga", 0.6667, 0.3333, 0.1124], ["Ga", 0.8333, 0.6667, 0.1124], ["Ga", 0.8333, 0.1667, 0.1124], ["N", 0.1667, 0.6667, 0.1263], ["N", 0.3333, 1.0, 0.1263], ["N", 0.1667, 0.1667, 0.1263], ["N", 0.3333, 0.5, 0.1263], ["N", 0.5, 0.8333, 0.1263], ["N", 0.5, 0.3333, 0.1263], ["N", 0.6667, 0.6667, 0.1263], ["N", 0.8333, 1.0, 0.1263], ["N", 0.6667, 0.1667, 0.1263], ["N", 0.8333, 0.5, 0.1263], ["N", 0.0, 0.8333, 0.1263], ["N", 1.0, 0.3333, 0.1263], ["Ga", 0.1667, 0.6667, 0.1687], ["Ga", 0.3333, 1.0, 0.1687], ["Ga", 0.1667, 0.1667, 0.1687], ["Ga", 0.3333, 0.5, 0.1687], ["Ga", 0.5, 0.8333, 0.1687], ["Ga", 0.5, 0.3333, 0.1687], ["Ga", 0.6667, 0.6667, 0.1687], ["Ga", 0.8333, 1.0, 0.1687], ["Ga", 0.6667, 0.1667, 0.1687], ["Ga", 0.8333, 0.5, 0.1687], ["Ga", 0.0, 0.8333, 0.1687], ["Ga", 1.0, 0.3333, 0.1687], ["N", 0.0, 0.5, 0.1825], ["N", 0.1667, 0.8333, 0.1825], ["N", 0.0, 0.0, 0.1825], ["N", 0.1667, 0.3333, 0.1825], ["N", 0.3333, 0.6667, 0.1825], ["N", 0.3333, 0.1667, 0.1825], ["N", 0.5, 0.5, 0.1825], ["N", 0.6667, 0.8333, 0.1825], ["N", 0.5, 0.0, 0.1825], ["N", 0.6667, 0.3333, 0.1825], ["N", 0.8333, 0.6667, 0.1825], ["N", 0.8333, 0.1667, 0.1825], ["Ga", 0.0, 0.5, 0.2249], ["Ga", 0.1667, 0.8333, 0.2249], ["Ga", 0.0, 0.0, 0.2249], ["Ga", 0.1667, 0.3333, 0.2249], ["Ga", 0.3333, 0.6667, 0.2249], ["Ga", 0.3333, 0.1667, 0.2249], ["Ga", 0.5, 0.5, 0.2249], ["Ga", 0.6667, 0.8333, 0.2249], ["Ga", 0.5, 0.0, 0.2249], ["Ga", 0.6667, 0.3333, 0.2249], ["Ga", 0.8333, 0.6667, 0.2249], ["Ga", 0.8333, 0.1667, 0.2249], ["N", 0.1667, 0.6667, 0.2387], ["N", 0.3333, 1.0, 0.2387], ["N", 0.1667, 0.1667, 0.2387], ["N", 0.3333, 0.5, 0.2387], ["N", 0.5, 0.8333, 0.2387], ["N", 0.5, 0.3333, 0.2387], ["N", 0.6667, 0.6667, 0.2387], ["N", 0.8333, 1.0, 0.2387], ["N", 0.6667, 0.1667, 0.2387], ["N", 0.8333, 0.5, 0.2387], ["N", 0.0, 0.8333, 0.2387], ["N", 1.0, 0.3333, 0.2387], ["H", 0.3333, 1.0, 0.2608], ["H", 0.1667, 0.1667, 0.2608], ["H", 0.3333, 0.5, 0.2608], ["H", 0.5, 0.8333, 0.2608], ["H", 0.6667, 0.6667, 0.2608], ["H", 0.6667, 0.1667, 0.2608], ["H", 0.8333, 0.5, 0.2608], ["H", 0.0, 0.8333, 0.2608], ["H", 1.0, 0.3333, 0.2608], ["O", 0.3361, 0.3339, 0.9761], ["Zr", 0.6546, 0.6405, 0.6768], ["O", 0.4931, 0.0232, 0.9606], ["O", 0.8723, 0.2639, 0.9075], ["O", 0.7144, 0.2671, 0.8538], ["O", 0.3348, 0.806, 0.9028], ["O", 0.2239, 0.5003, 0.9124], ["Zr", 0.8693, 0.9281, 0.7329], ["La", 0.4827, 0.1849, 0.867], ["O", 0.5132, 0.0117, 0.6468], ["Zr", 0.4069, 0.9827, 0.8048], ["Zr", 0.1776, 0.537, 0.8177], ["La", 0.8648, 0.1829, 0.8617], ["O", 0.6614, 0.8228, 0.9562], ["O", 0.1349, 0.8065, 0.737], ["O", 0.9368, 0.9702, 0.8988], ["O", 0.7166, 0.7954, 0.8177], ["O", 0.3506, 0.715, 0.6451], ["O", 0.6932, 0.2231, 0.7015], ["O", 0.8228, 0.6707, 0.6489], ["O", 0.1162, 0.2483, 0.8907], ["La", 0.5024, 0.248, 0.675], ["O", 0.0791, 0.0199, 0.7236], ["Zr", 0.7154, 0.388, 0.7301], ["O", 0.6326, 0.3541, 0.9605], ["O", 0.3697, 0.9487, 0.8486], ["O", 0.1912, 0.9247, 0.7948], ["Zr", 0.2093, 0.6631, 0.9337], ["La", 0.9954, 0.7005, 0.6867], ["O", 0.6603, 0.8629, 0.7521], ["La", 0.891, 0.3335, 0.6721], ["O", 0.0174, 0.4892, 0.9562], ["Zr", 0.6642, 0.9754, 0.6714], ["O", 0.6738, 0.9479, 0.8757], ["O", 0.5107, 0.6289, 0.8902], ["O", 0.783, 0.2979, 0.7605], ["O", 0.7664, 0.6339, 0.9043], ["La", 0.043, 0.2714, 0.9367], ["Zr", 0.173, 0.8109, 0.8746], ["La", 0.7801, 0.7815, 0.869], ["La", 0.9883, 0.839, 0.9347], ["O", 0.4989, 0.9065, 0.6997], ["O", 0.7023, 0.3317, 0.6458], ["O", 0.4264, 0.3601, 0.9108], ["O", 0.8092, 0.0346, 0.703], ["O", 0.054, 0.0491, 0.961], ["O", 0.519, 0.606, 0.7806], ["O", 0.2777, 0.1952, 0.7662], ["Zr", 0.7217, 0.6354, 0.7919], ["O", 0.2177, 0.4748, 0.7264], ["O", 0.6076, 0.0154, 0.7966], ["La", 0.0605, 0.0631, 0.7931], ["O", 0.0345, 0.861, 0.8581], ["O", 0.6321, 0.4982, 0.824], ["O", 0.6562, 0.4779, 0.7614], ["La", 0.5847, 0.5937, 0.9355], ["O", 0.2181, 0.6963, 0.6937], ["La", 0.3104, 0.7174, 0.7379], ["Zr", 0.0549, 0.7467, 0.7763], ["O", 0.4973, 0.6255, 0.7022], ["O", 0.3104, 0.3001, 0.6956], ["O", 0.9103, 0.4933, 0.713], ["O", 0.3404, 0.6562, 0.9621], ["Zr", 0.2893, 0.0524, 0.7382], ["O", 0.9271, 0.1059, 0.7607], ["O", 0.1746, 0.665, 0.8487], ["Zr", 0.11, 0.0733, 0.8733], ["O", 0.819, 0.6496, 0.9598], ["O", 0.4983, 0.5054, 0.6482], ["O", 0.1254, 0.307, 0.649], ["O", 0.9043, 0.8221, 0.7695], ["O", 0.3881, 0.7611, 0.8064], ["La", 0.8118, 0.4366, 0.9243], ["O", 0.1607, 0.8456, 0.6477], ["O", 0.6653, 0.8211, 0.6492], ["O", 0.3022, 0.0147, 0.6944], ["La", 0.2914, 0.5154, 0.6749], ["O", 0.0531, 0.6791, 0.9069], ["Zr", 0.3188, 0.4226, 0.8853], ["O", 0.9792, 0.3803, 0.8183], ["La", 0.7455, 0.3564, 0.8094], ["O", 0.8076, 0.1254, 0.6449], ["O", 0.239, 0.0183, 0.8968], ["O", 0.0002, 0.0855, 0.8384], ["La", 0.3918, 0.3723, 0.8113], ["O", 0.3112, 0.1584, 0.6438], ["La", 0.4445, 0.7698, 0.8641], ["Zr", 0.3341, 0.8684, 0.67], ["O", 0.8265, 0.1566, 0.9607], ["O", 0.2061, 0.3927, 0.7906], ["La", 0.0298, 0.3552, 0.7587], ["O", 0.3185, 0.5115, 0.8445], ["O", 0.015, 0.5315, 0.6478], ["O", 0.3067, 0.252, 0.8553], ["O", 0.1355, 0.6103, 0.777], ["La", 0.4243, 0.427, 0.7369], ["La", 0.4079, 0.1646, 0.9402], ["La", 0.1378, 0.1169, 0.6755], ["O", 0.4802, 0.1853, 0.8123], ["La", 0.6441, 0.0656, 0.7424], ["O", 0.825, 0.7755, 0.703], ["La", 0.6506, 0.0166, 0.9286], ["Zr", 0.5835, 0.8162, 0.7925], ["O", 0.401, 0.9657, 0.7576], ["O", 0.1707, 0.8118, 0.9588], ["O", 0.5781, 0.1869, 0.911], ["O", 0.6403, 0.4749, 0.6992], ["O", 0.4882, 0.2284, 0.7301], ["O", 0.8869, 0.6029, 0.7985]]}, "definitions": "The barrier for holes is the channel's valence edge less the insulator's, and that for electrons is the insulator's conduction edge less the channel's. By our own rule, the glass's valence edge passes over one filled level for every 20 anions, which in oxides usually puts it 0.2 to 0.7 eV under the highest, and with nitrogen can put it further. Its conduction edge passes over up to as many empty levels that are spread over fewer than ten atoms.", "run_times": ["r²SCAN and HSE06 on the channel's crystal (4 atoms): 11 s on 16 vCPUs (Intel Xeon).", "melt, quench and vibrations of the glass with PET-MAD, 6 runs (100 atoms): 2,197 to 2,716 s each on 4 vCPUs (AMD EPYC).", "r²SCAN relaxation of the glass in the DFT code, 6 runs (100 atoms): 167 to 1,066 s each on 16 vCPUs (AMD EPYC, Intel Xeon).", "levels of the glass in the DFT code, once with HSE06 and twice with dielectric-dependent PBE0, 6 runs (100 atoms): 274 to 711 s each on 16 vCPUs (AMD EPYC, Intel Xeon).", "melt and quench of the insulator on the channel with PET-MAD, 10 runs (277 atoms): 741 to 1,752 s each on 16 vCPUs (AMD EPYC, Intel Xeon).", "r²SCAN relaxation of the stack in the DFT code, 10 runs (367 atoms): 676 to 1,892 s each on 16 vCPUs (Intel Xeon)."]}